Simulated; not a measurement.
{"formula": "Hf2GeN", "space_group": "P6_3/mmc", "property": "plasma frequency and Fermi velocity", "method": {"name": "r²SCAN", "program": "The DFT code and BoltzTraP2 26.3.1", "known_error": "In our tests on 28 metals, its plasma frequencies missed the measured ones by 13% in the median and were mostly too high, most of all in the magnets Fe and FeSn, at 1.7 and 2.6 times the measured."}, "notes": ["BoltzTraP2 interpolated the bands from 320 irreducible k-points. The sums over the Fermi surface are at 300 K, without spin–orbit coupling. The plasma frequency is Drude's, unscreened. All electrons are taken to have one mean free path λ, which isn't calculated. Correlations that make electrons heavier are left out."], "values": {"plasma_frequency_eV": 6.06, "rms_fermi_velocity_1e5_m_per_s": 8.01, "resistivity_times_mean_free_path_1e-16_ohm_m2": 11.0, "lowest_plasma_frequency_eV": 3.85, "highest_plasma_frequency_eV": 6.9, "resistivity_times_mean_free_path_along_best_axis_1e-16_ohm_m2": 8.57, "resistivity_times_mean_free_path_along_worst_axis_1e-16_ohm_m2": 26.0}, "structure": {"cell": {"a": 3.24, "c": 13.356}, "sites": [["Hf", "4f", "1/3", "2/3", 0.5935], ["Ge", "2c", "1/3", "2/3", 0.25], ["N", "2a", 0, 0, 0]], "relaxed_in": "r²SCAN", "starting_structure": "a calculated one from the Alexandria database"}, "ground_state": {"method": "r²SCAN", "program": "dft", "energy_above_hull_meV_per_atom": 119, "magnetic_order": "none"}, "notes_on_the_results": {"notes": ["The plasma frequency is 6.90 eV in the ab plane and 3.85 along c, with a root mean square of 6.06. On their own k-mesh, these sums have 0.33 states per eV and atom at the Fermi level.", "The resistivity times λ is 8.57 × 10⁻¹⁶ Ω m² in the ab plane and 26.0 along c, with a harmonic mean of 11.0."]}, "run_times": {"this_property": ["r²SCAN single point with band energies, 2 runs (8 atoms, 432 k-points): 13 s (bands at 72 k-points) and 16 s (bands at 132 k-points) on 4 vCPUs (AMD EPYC).", "r²SCAN single point with band energies, 3 runs (8 atoms, 432 k-points, bands at 320 k-points): 10 to 14 s each on 16 vCPUs (AMD EPYC), summing to 36 s.", "BoltzTraP2, band interpolation and Boltzmann transport, 3 runs (8 atoms): from 10 s (8 bands, 320 irreducible k-points) to 12 s (8 bands, 72 irreducible k-points) on 4 vCPUs (AMD EPYC), summing to 33 s.", "Together these used 14 vCPU-minutes."]}}